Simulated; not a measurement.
{"material": "amorphous SiO₂/largely crystalline HfO₂ with an oxide layer of 50% Al and 50% Na", "family": "dipole layers between amorphous silica and largely crystalline hafnia", "design": {"dopant": "Na", "codopant": "Al", "share": 50}, "added_cations_1e14_per_cm2": {"Al": 3.63, "Na": 3.63}, "method": "Learned potentials made this structure. NEP89 quenched the two films, and PET-MAD relaxed them, and then, with every mass set to 25 u, melted the middle of the stack at 5000 K, held it at 3200 K for 4.5 ps, cooled it to 1400 K in 9 ps and then to 100 K, and relaxed it. r²SCAN at 500 eV (PAW, Γ point, dipole correction) then relaxed it for up to 12 steps, towards 0.12 eV/Å. Atoms tagged 0 stayed where the potentials put them, and those tagged 2 moved as one body. The undoped stacks' and crystalline oxides' values were calculated beforehand in the DFT code, with the same PAW files. A threshold shift is the vacuum step of a blank, which is the same stack with a layer of HfO₂, less this stack's.", "check_against_measurements": "This method missed its check: for six elements, differences between mean shifts were 0.32 V off, where 0.25 was allowed and predicting no change gives 0.44. That supports a large change's direction, and not its size. The other quantities are unchecked. Measured with Al alone, in other stacks: +40 mV for each 10¹⁴/cm² (Suarez-Segovia et al., IEEE Electron Device Letters), and +0.12 V for 0.56 nm of its oxide (Zheng et al., IEEE Transactions on Electron Devices, 2022). No measured shift was compared for Na.", "limits": "There is no silicon channel, gate metal or fixed charge, and the layer was put at the interface by hand. The potentials have no explicit long-range electrostatics. PET-MAD's energies favour large dipoles more than r²SCAN's do, so it probably exaggerates differences between layers. The slab's free faces can set its gap. The melt's height is fixed by an assumed volume for each oxide, which the added thickness mostly repeats.", "note": "This is one small glass. Its step scatters from glass to glass by 0.6 to 1.2 V, depending on the layer, so only the mean of many is a prediction. A state's shares are as the DFT code divides it among the atoms, and another division would give other shares.", "zero_of_the_shifts": "The blank only adds HfO₂ to HfO₂, which should shift nothing, yet its vacuum step lies 0.26 ± 0.05 V from that of the stack with no layer, for an unknown cause. So the zero of these shifts is unsure by about that much, and those from the blank were mostly more negative than the measured ones.", "threshold_shift_of_all_cells_V": {"mean": -0.811, "standard_error": 0.077, "cells": 125, "mean_from_the_stack_with_no_layer": -0.545}, "r2SCAN": {"vacuum_step_hafnia_less_silica_eV": 0.253, "slab_gap_eV": 3.645, "highest_filled_state_shares": {"O": 0.95, "Si": 0.0, "Hf": 0.05, "Na": 0.0, "Al": 0.0}, "lowest_empty_state_shares": {"O": 0.63, "Si": 0.34, "Hf": 0.01, "Na": 0.02, "Al": 0.0}, "threshold_shift_V": -1.955, "largest_force_left_eV_per_angstrom": 0.378, "dopants": {"Al": {"effective_coordination_number": 3.92, "oxygen_bond_angstrom": 1.787, "share_of_its_oxygens_on_Si": 0.38, "share_of_its_oxygens_on_Hf": 0.54}, "Na": {"effective_coordination_number": 4.95, "oxygen_bond_angstrom": 2.326, "share_of_its_oxygens_on_Si": 0.55, "share_of_its_oxygens_on_Hf": 0.55}}, "Si_O_Si_bridges": 42, "oxygens_on_one_Si": 12, "O_O_bonds": 0}, "structure_from_the_learned_potentials": {"cell_angstrom": [10.5, 10.5, 28.0], "elements": "O O O O O Si Si Si Si O Si Si O O O O O O O O Si Si O O Si Si O O O O Si O O Si Si O O Si O O Si Si Si Si O Si O O O O O O Si Si O O O Si O O O O O Si O O O O O Si O O Hf O Hf Hf Hf Hf O O O O O O O O O O O Hf O O O O O O O O O O O O O O Hf Hf Hf O O O O O Hf Hf Hf O O O O O Hf Hf Hf Hf Hf Hf O Hf O Hf Hf O O O O O Hf Hf O O Hf O O O O O Na Na O O O Na Na Al O Al Al O O Al", "tags": "0110100111100100111001010110001111000011111110111000011100000000001110012211112111212112212221211212122112122121212112121221222211221111212221121111111111111111", "positions_angstrom": [[1.5, 6.109, 8.588], [0.213, 2.023, 11.564], [0.248, 9.914, 11.65], [9.453, 1.032, 5.261], [9.608, 7.606, 12.031], [4.208, 8.184, 6.266], [9.647, 2.476, 6.056], [10.428, 4.725, 14.208], [0.357, 8.341, 11.358], [3.363, 9.318, 10.134], [8.783, 4.272, 9.292], [3.072, 6.487, 8.454], [7.533, 4.379, 7.957], [1.437, 4.188, 14.185], [8.498, 3.562, 5.642], [2.8, 2.696, 7.58], [1.99, 1.714, 9.711], [2.306, 3.848, 11.203], [8.031, 6.882, 13.946], [9.347, 2.106, 7.619], [7.524, 4.675, 6.371], [1.138, 2.888, 10.489], [7.769, 8.031, 7.7], [5.121, 4.371, 11.138], [6.704, 9.218, 7.73], [0.054, 6.749, 8.883], [9.68, 5.101, 12.744], [3.265, 4.152, 5.496], [8.193, 6.123, 5.986], [9.105, 8.671, 5.46], [3.79, 3.802, 12.097], [9.521, 3.473, 14.739], [9.318, 0.593, 9.732], [6.683, 4.544, 11.581], [9.963, 10.041, 5.772], [0.976, 9.902, 5.253], [5.645, 8.907, 6.544], [2.952, 1.328, 8.445], [5.308, 0.008, 11.336], [3.976, 2.244, 12.448], [8.675, 6.413, 12.578], [3.28, 7.965, 11.054], [9.836, 0.671, 11.256], [7.621, 0.295, 13.43], [9.33, 5.809, 9.412], [2.338, 2.895, 6.023], [8.465, 0.766, 12.093], [3.601, 6.743, 9.987], [7.398, 6.058, 11.551], [3.351, 7.867, 7.619], [0.69, 3.065, 5.891], [9.98, 10.101, 7.394], [4.397, 5.188, 6.134], [4.767, 10.14, 9.885], [5.876, 9.138, 9.149], [8.741, 0.443, 14.591], [5.934, 4.643, 5.931], [2.359, 10.478, 5.868], [3.961, 5.355, 7.702], [3.424, 9.337, 5.446], [2.252, 0.192, 7.5], [2.692, 1.472, 5.273], [4.458, 0.77, 8.708], [8.807, 7.499, 6.593], [10.143, 7.243, 7.456], [4.354, 6.725, 5.519], [0.221, 8.061, 9.783], [10.327, 3.567, 9.619], [7.768, 3.8, 10.519], [9.003, 0.622, 8.176], [7.481, 0.161, 7.746], [9.926, 1.232, 17.041], [3.94, 4.792, 22.318], [5.09, 3.041, 22.743], [8.358, 8.11, 18.738], [8.598, 2.02, 15.762], [8.687, 6.826, 15.811], [0.37, 9.948, 17.283], [10.34, 3.051, 22.747], [1.527, 10.442, 18.811], [9.363, 9.933, 18.852], [2.249, 2.078, 16.538], [2.648, 3.049, 22.694], [10.407, 6.157, 14.975], [5.41, 4.793, 20.929], [9.439, 6.536, 19.139], [6.826, 6.388, 18.786], [5.409, 8.294, 20.927], [10.336, 10.05, 22.742], [7.501, 4.499, 18.177], [7.894, 10.048, 22.693], [7.936, 8.298, 20.735], [5.411, 1.296, 20.924], [9.141, 3.291, 18.55], [2.645, 10.046, 22.69], [6.841, 4.115, 13.126], [4.019, 4.63, 13.496], [2.689, 1.301, 20.735], [6.723, 2.886, 19.062], [2.687, 8.3, 20.73], [7.338, 0.901, 17.04], [5.087, 10.045, 22.74], [5.084, 6.543, 22.742], [4.486, 7.985, 12.117], [5.795, 4.344, 14.901], [1.275, 10.051, 21.217], [2.474, 1.775, 18.477], [7.938, 4.797, 20.737], [10.336, 6.547, 22.743], [4.341, 5.063, 16.227], [7.893, 6.551, 22.693], [1.754, 4.842, 17.044], [6.528, 3.045, 21.217], [8.396, 1.252, 18.759], [1.278, 3.051, 21.219], [3.894, 3.169, 18.538], [9.099, 5.261, 17.006], [7.94, 1.3, 20.736], [6.802, 10.087, 19.126], [7.897, 3.048, 22.694], [3.091, 5.034, 18.683], [3.937, 8.294, 22.315], [9.188, 8.298, 22.321], [0.03, 4.949, 18.479], [6.524, 6.544, 21.218], [9.191, 4.797, 22.321], [2.643, 6.55, 22.686], [3.943, 1.294, 22.318], [4.186, 6.598, 18.529], [2.763, 3.754, 15.597], [6.526, 10.046, 21.217], [0.159, 8.3, 20.931], [1.466, 6.208, 19.132], [4.571, 2.668, 15.152], [6.765, 5.882, 15.994], [6.869, 9.396, 13.275], [9.191, 1.3, 22.322], [5.325, 6.932, 16.997], [0.161, 1.303, 20.931], [2.688, 4.795, 20.733], [1.273, 6.549, 21.214], [9.647, 8.26, 16.896], [1.269, 3.213, 19.113], [0.159, 4.799, 20.928], [1.911, 9.535, 16.081], [7.072, 3.41, 16.27], [5.393, 2.164, 17.276], [8.819, 2.99, 12.582], [1.835, 7.821, 11.789], [6.915, 8.39, 17.07], [6.552, 1.471, 13.784], [5.985, 7.162, 10.265], [1.937, 7.113, 15.779], [5.197, 9.447, 12.78], [4.259, 10.314, 14.092], [4.776, 1.518, 13.813], [3.66, 9.656, 15.763], [4.651, 10.458, 17.001], [4.209, 7.985, 15.798], [6.273, 10.027, 17.452]]}, "structure_after_r2SCAN": {"cell_angstrom": [10.5, 10.5, 28.0], "elements": "O O O O O Si Si Si Si O Si Si O O O O O O O O Si Si O O Si Si O O O O Si O O Si Si O O Si O O Si Si Si Si O Si O O O O O O Si Si O O O Si O O O O O Si O O O O O Si O O Hf O Hf Hf Hf Hf O O O O O O O O O O O Hf O O O O O O O O O O O O O O Hf Hf Hf O O O O O Hf Hf Hf O O O O O Hf Hf Hf Hf Hf Hf O Hf O Hf Hf O O O O O Hf Hf O O Hf O O O O O Na Na O O O Na Na Al O Al Al O O Al", "tags": "0110100111100100111001010110001111000011111110111000011100000000001110012211112111212112212221211212122112122121212112121221222211221111212221121111111111111111", "positions_angstrom": [[1.5, 6.109, 8.588], [0.185, 1.996, 11.5], [0.261, 9.859, 11.644], [9.453, 1.032, 5.261], [9.448, 7.627, 12.092], [4.208, 8.184, 6.266], [9.647, 2.476, 6.056], [10.326, 4.654, 13.869], [0.256, 8.274, 11.402], [3.331, 9.32, 10.149], [8.792, 4.226, 9.211], [3.072, 6.487, 8.454], [7.533, 4.379, 7.957], [1.359, 4.183, 13.859], [8.498, 3.562, 5.642], [2.8, 2.696, 7.58], [1.936, 1.636, 9.672], [2.27, 3.874, 10.935], [7.716, 6.485, 13.798], [9.347, 2.106, 7.619], [7.524, 4.675, 6.371], [1.093, 2.85, 10.393], [7.769, 8.031, 7.7], [5.105, 4.413, 10.655], [6.704, 9.218, 7.73], [0.042, 6.72, 8.878], [9.61, 5.072, 12.402], [3.265, 4.152, 5.496], [8.193, 6.123, 5.986], [9.105, 8.671, 5.46], [3.809, 3.91, 11.695], [9.404, 3.37, 14.259], [9.297, 0.564, 9.733], [6.605, 4.497, 11.284], [9.963, 10.041, 5.772], [0.976, 9.902, 5.253], [5.645, 8.907, 6.544], [2.952, 1.328, 8.445], [5.314, -0.007, 11.326], [4.111, 2.379, 12.076], [8.531, 6.322, 12.431], [3.201, 7.966, 11.081], [9.847, 0.61, 11.256], [7.643, 0.158, 13.471], [9.336, 5.751, 9.346], [2.338, 2.895, 6.023], [8.49, 0.61, 12.122], [3.558, 6.767, 9.994], [7.336, 6.009, 11.3], [3.351, 7.867, 7.619], [0.69, 3.065, 5.891], [9.98, 10.101, 7.394], [4.397, 5.188, 6.134], [4.746, 10.129, 9.887], [5.852, 9.132, 9.132], [8.715, 0.328, 14.673], [5.934, 4.643, 5.931], [2.359, 10.478, 5.868], [3.961, 5.355, 7.702], [3.424, 9.337, 5.446], [2.252, 0.192, 7.5], [2.692, 1.472, 5.273], [4.458, 0.77, 8.708], [8.807, 7.499, 6.593], [10.143, 7.243, 7.456], [4.354, 6.725, 5.519], [0.114, 8.0, 9.825], [10.315, 3.515, 9.518], [7.756, 3.7, 10.364], [9.003, 0.622, 8.176], [7.481, 0.161, 7.746], [9.336, 1.664, 16.778], [3.369, 4.94, 21.866], [4.519, 3.188, 22.291], [7.718, 8.412, 18.217], [8.109, 2.289, 15.332], [8.522, 6.605, 15.681], [-0.317, 10.242, 16.585], [9.768, 3.198, 22.295], [0.902, 10.627, 18.18], [8.778, 10.132, 18.271], [1.724, 2.05, 16.069], [2.076, 3.196, 22.242], [10.204, 6.064, 14.688], [4.839, 4.94, 20.477], [8.626, 6.519, 18.044], [6.138, 6.635, 18.585], [4.838, 8.441, 20.475], [9.765, 10.197, 22.29], [7.125, 4.854, 17.99], [7.323, 10.196, 22.24], [7.365, 8.445, 20.283], [4.84, 1.443, 20.472], [8.657, 3.468, 18.571], [2.074, 10.193, 22.238], [6.641, 4.001, 12.801], [4.029, 4.919, 12.933], [2.118, 1.448, 20.282], [6.193, 3.165, 18.614], [2.116, 8.447, 20.278], [6.764, 1.113, 16.638], [4.516, 10.192, 22.287], [4.513, 6.69, 22.29], [4.391, 8.028, 12.154], [5.514, 4.714, 14.487], [0.704, 10.198, 20.764], [2.114, 1.711, 17.973], [7.367, 4.944, 20.285], [9.764, 6.694, 22.291], [3.994, 5.387, 15.701], [7.322, 6.698, 22.241], [1.313, 4.927, 16.643], [5.957, 3.192, 20.765], [7.873, 1.517, 18.331], [0.707, 3.198, 20.767], [3.32, 3.427, 17.649], [8.785, 4.736, 16.457], [7.368, 1.447, 20.284], [6.239, 10.28, 18.734], [7.326, 3.196, 22.242], [2.544, 5.185, 18.304], [3.366, 8.441, 21.863], [8.617, 8.445, 21.868], [-0.379, 4.776, 17.983], [5.953, 6.692, 20.766], [8.62, 4.944, 21.869], [2.072, 6.697, 22.234], [3.372, 1.442, 21.866], [3.529, 6.797, 18.079], [2.503, 3.76, 15.429], [5.955, 10.193, 20.765], [-0.412, 8.447, 20.478], [0.797, 6.295, 18.674], [4.324, 2.925, 14.72], [6.5, 6.039, 16.023], [6.766, 9.336, 13.326], [8.62, 1.447, 21.87], [4.827, 7.124, 16.687], [-0.41, 1.451, 20.479], [2.118, 4.942, 20.28], [0.702, 6.696, 20.762], [9.153, 8.404, 16.398], [0.889, 3.252, 18.659], [-0.412, 4.946, 20.476], [1.36, 9.754, 15.56], [6.649, 3.574, 15.692], [5.065, 2.514, 16.828], [8.627, 2.908, 12.262], [1.75, 7.754, 11.785], [6.25, 8.699, 16.777], [6.62, 1.442, 13.745], [5.845, 7.202, 10.32], [1.566, 7.314, 15.721], [5.1, 9.494, 12.806], [4.137, 10.553, 13.928], [4.788, 1.703, 13.532], [3.122, 9.954, 15.46], [3.927, 10.84, 16.849], [3.773, 8.328, 15.544], [5.615, 10.332, 17.119]]}, "run_times": ["melt and quench of 2 cells with the learned potential PET-MAD, 64 runs (160 atoms): 2,497 to 6,176 s each on 4 vCPUs (AMD EPYC, Intel Xeon).", "r²SCAN relaxation, 125 runs (160 atoms): 102 to 936 s each on 16 vCPUs (AMD EPYC, Intel Xeon).", "HSE06 single point, 4 runs (160 atoms): 386 to 855 s each on 16 vCPUs (AMD EPYC, Intel Xeon)."]}